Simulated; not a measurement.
{"formula": "C14H10O4S2", "space_group": "C2/c", "property": "Bader charges", "method": {"name": "r²SCAN+rVV10, with Bader's analysis of the density", "program": "our DFT code", "known_error": "In our tests on over 100 crystals, our DFT code's and VASP's mean charges of an element differed by 0.01 e in the median, and by about 0.3 e at most, in perchlorates, where our DFT code's match a calculation with all the electrons."}, "notes": ["Sites are numbered by element in the order of the structure's list, and are given only where an element's atoms differ by 0.05 e or more.", "A Bader charge is not an oxidation state: in a salt it's usually smaller, and in an alloy it also counts how the atoms share the space.", "Our own script averages the atoms' charges, and gives any maximum of the density on a bond between two like atoms of a non-metal or metalloid to those atoms.", "The remaining notes are on the crystal's structure and ground state.", "In a crystal of molecules, the gap in r²SCAN+rVV10 was typically 35 to 45% narrower than by G₀W₀ in our tests."], "values": {"mean_charges_e": {"C": 0.2, "H": 0.2, "O": -1.24, "S": 0.08}, "charges_of_unlike_sites_e": {"C1": 1.65, "C2": 0.0, "C3": -0.01, "C4": -0.18, "C5": -0.02, "C6": -0.03, "C7": -0.02, "H1": 0.1, "H2": 0.66, "H3": 0.09, "H4": 0.1, "H5": 0.07}, "mean_basin_volumes_Å3": {"C": 9.8, "H": 5.3, "O": 16.1, "S": 25.1}}, "structure": {"cell": {"a": 14.682, "b": 4.894, "c": 17.219, "beta": 92.46}, "sites": [["C", "8f", 0.0625, 0.2054, 0.0499], ["C", "8f", 0.0692, 0.1612, 0.6481], ["C", "8f", 0.1136, -0.0131, 0.0918], ["C", "8f", 0.1158, 0.3669, 0.6886], ["C", "8f", 0.2043, 0.0686, 0.5763], ["C", "8f", 0.2064, 0.4254, 0.6726], ["C", "8f", 0.2503, 0.2751, 0.6169], ["H", "8f", -0.0013, 0.116, 0.6591], ["H", "8f", 0.0697, 0.4895, 0.9738], ["H", "8f", 0.1797, 0.1769, 0.3956], ["H", "8f", 0.2383, 0.0474, 0.0327], ["H", "8f", 0.2421, 0.4105, 0.2035], ["O", "8f", 0.0174, 0.2591, 0.4361], ["O", "8f", 0.108, 0.3355, -0.0026], ["S", "8f", 0.0683, 0.4322, 0.2626]], "relaxed_in": "r²SCAN+rVV10", "starting_structure": "a measured one from the Crystallography Open Database"}, "ground_state": {"method": "r²SCAN+rVV10", "program": "our DFT code", "energy_above_hull_meV_per_atom": 175, "magnetic_order": "none"}, "notes_on_the_results": {"notes": ["The remaining notes are on the crystal's structure and ground state.", "Its volume ends 6% smaller than in the measured structure from which it began. The calculation leaves out thermal and zero-point expansion."]}, "run_times": {"this_property": ["Our DFT code, r²SCAN+rVV10 single point with Bader charges (60 atoms, 80 k-points): 20 s on 16 vCPUs (AMD EPYC)."]}}